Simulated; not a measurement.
{"material": "amorphous Al₆₉Zr₁₇Mg₁₄ oxide", "family": "silicate glasses and oxynitrides", "design": {"base": "Al", "second": "Mg", "second_percent": 14, "third": "Zr", "third_percent": 17, "fourth": null, "fourth_percent": 0, "nitrogen": 0}, "nominal_atomic_percent": {"Al": 27.44, "Mg": 5.57, "O": 60.24, "Zr": 6.76}, "method": "One cell of this glass, which learned potentials quenched from the melt and DFT then relaxed. One cell's values scatter about the glass's. Springs kept the hot anions from pairing. So fast a quench leaves more disorder than a real glass has, and the composition may really crystallise or unmix. VASP then calculated the cells in r²SCAN+rVV10 at one k-point, without spin. A cell counts as relaxed if no force is over 0.15 eV/Å. A learned potential proposes how the ions follow a strain or a field, and directions in which it slides are pinned. That can leave one cell's modulus a fifth too high. The moduli are Voigt's averages, an upper bound. Neighbours are counted within 1.32 times the cation's usual distance to its three nearest anions, and their means are over the cations. The mean bond length averages each kind of bond's median. The formation energy is from the elements' crystals and molecules, whose runs had their own cutoff and k-meshes, with no correction. The electrons' responses are plain r²SCAN's. The spectrum is of independent electrons on a finer mesh, with the empty bands raised by HSE06's shift. Tauc's line is fitted where α is 30,000 to 200,000 per cm, and no gap is given where it ends well below the cells' lowest transitions. The index is at 633 nm, from ε∞ in a finite field, with that spectrum's dispersion.", "check_against_measurements": {"summary": "Against measurements on dense films and bulk glasses of oxides and oxynitrides, this method's mean error, and its root-mean-square error in a change, were: density 1% low and 5% (45 cases); Young's modulus 18% low and 21% (29 cases); index 1% high and 3% (34 cases); dielectric constant κ 3% low and 37% (76 cases); Tauc gap 13% low and 23% (31 cases, and 1 with no value). Over amorphous materials of all sorts, they were 1% high and 2% for 50 bond lengths, and 1% high and 13% for 53 coordination numbers. No formation energy or thermal conductivity was compared.", "properties": {"density": {"bar": "met", "least_change_taken_as_resolved": "12%"}, "Young's modulus": {"bar": "missed, with an error in a change of 21% (23% among films), against a bar of 11% and 64% for predicting no change", "least_change_taken_as_resolved": "26%"}, "refractive index": {"bar": "missed, with an error in a change of 4.1% among films, against a bar of 3.5% and 19% for predicting no change", "least_change_taken_as_resolved": "7%"}, "dielectric constant κ": {"bar": "missed, with an error in a change of 37% (45% among films), against a bar of 15% and 90% for predicting no change", "least_change_taken_as_resolved": "57%"}, "Tauc gap": {"bar": "missed, with an error in a change of 23%, against a bar of 9% and 39% for predicting no change", "least_change_taken_as_resolved": "26%"}, "mean bond length": {"bar": "missed, with an error in a change of 2.7% among films, against a bar of 2% and 22% for predicting no change", "least_change_taken_as_resolved": "4%"}, "mean coordination number": {"bar": "missed, with an error in a change of 13% (15% among films), against a bar of 10% and 69% for predicting no change", "least_change_taken_as_resolved": "17%"}}}, "atoms_in_the_cell": {"Al": 28, "Mg": 5, "O": 61, "Zr": 7}, "density_g_per_cm3": 3.701, "youngs_modulus_gpa": 140.01, "mean_coordination": 4.925, "mean_bond_length_angstrom": 1.909, "formation_energy_ev_per_atom": -3.262, "bulk_modulus_gpa": 105.005, "shear_modulus_gpa": 54.787, "failures": [], "structure_from_the_learned_potential": {"cubic_cell_side_angstrom": 10.38, "positions_angstrom": {"Al": [[8.555, 4.408, 3.842], [0.904, 6.144, 3.489], [5.115, 6.81, 0.479], [6.412, 8.807, 2.509], [8.373, 1.129, 2.698], [2.145, 5.901, 1.191], [7.37, 9.918, 10.303], [3.37, 9.065, 1.669], [2.891, 7.974, 9.27], [0.037, 2.068, 6.754], [0.106, 10.089, 9.406], [0.07, 7.051, 0.026], [5.99, 1.146, 8.063], [0.328, 3.049, 3.754], [7.841, 0.518, 5.556], [5.019, 5.704, 7.95], [7.334, 3.573, 1.14], [2.701, 6.555, 6.573], [5.592, 7.886, 5.176], [7.388, 3.184, 6.855], [6.381, 5.833, 3.154], [1.086, 9.555, 7.148], [1.673, 2.491, 0.904], [4.332, 4.013, 10.353], [0.066, 6.955, 7.488], [3.931, 10.218, 6.363], [8.668, 7.91, 4.719], [7.558, 5.826, 6.093]], "Mg": [[2.38, 8.526, 4.767], [5.508, 2.275, 4.384], [3.934, 3.182, 6.896], [2.677, 1.007, 9.074], [7.753, 5.635, 9.205]], "O": [[4.251, 0.684, 7.857], [8.345, 4.128, 10.217], [1.973, 9.461, 8.794], [10.01, 8.699, 8.078], [9.061, 2.737, 3.331], [0.268, 6.447, 1.669], [4.107, 5.356, 6.318], [2.362, 7.654, 2.052], [6.816, 10.293, 6.987], [6.543, 7.325, 6.569], [3.313, 2.515, 0.131], [0.047, 8.822, 0.354], [2.204, 2.606, 7.773], [7.806, 6.287, 4.288], [0.334, 0.654, 7.745], [1.418, 7.912, 6.612], [5.04, 6.695, 4.036], [7.325, 2.337, 8.473], [9.608, 6.354, 9.028], [2.221, 5.069, 2.788], [3.705, 7.058, 8.025], [8.675, 1.879, 6.311], [6.846, 4.948, 7.504], [8.857, 9.434, 5.656], [4.181, 1.923, 2.822], [3.923, 5.503, 0.852], [3.32, 3.18, 5.002], [1.291, 5.607, 7.266], [5.98, 0.525, 9.836], [0.644, 1.435, 10.234], [4.917, 9.648, 2.256], [7.16, 1.079, 4.028], [10.072, 3.315, 8.078], [6.92, 8.616, 4.185], [4.401, 0.736, 4.991], [8.995, 6.922, 6.421], [1.462, 2.335, 2.622], [2.176, 10.271, 5.915], [5.796, 2.466, 6.53], [7.534, 9.812, 1.655], [1.389, 4.186, 0.308], [7.31, 8.397, 9.392], [3.031, 0.158, 0.694], [6.236, 7.126, 1.814], [8.053, 1.954, 1.135], [7.615, 4.764, 2.365], [10.297, 4.782, 4.037], [10.282, 7.716, 3.907], [4.087, 8.19, 0.16], [5.548, 4.286, 3.699], [4.127, 8.56, 5.796], [7.943, 4.19, 5.487], [5.872, 6.034, 9.526], [9.782, 0.084, 2.884], [8.759, 0.225, 9.474], [2.271, 6.519, 4.775], [0.844, 2.19, 5.186], [4.031, 4.312, 8.643], [1.759, 6.724, 9.895], [5.686, 3.208, 0.707], [2.198, 9.806, 3.198]], "Zr": [[8.996, 2.313, 9.6], [2.657, 1.35, 4.191], [4.731, 1.173, 1.12], [3.726, 4.976, 4.209], [7.956, 8.677, 7.576], [0.47, 8.971, 2.369], [1.497, 4.183, 8.637]]}}, "structure_relaxed_by_dft": {"cubic_cell_side_angstrom": 10.378, "positions_angstrom": {"Al": [[8.549, 4.415, 3.842], [0.9, 6.142, 3.486], [5.117, 6.82, 0.48], [6.41, 8.815, 2.522], [8.368, 1.122, 2.696], [2.143, 5.906, 1.183], [7.377, 9.922, 10.313], [3.365, 9.076, 1.668], [2.892, 7.982, 9.262], [0.028, 2.065, 6.75], [0.11, 10.087, 9.405], [0.059, 7.057, 0.024], [5.991, 1.142, 8.064], [0.321, 3.049, 3.745], [7.843, 0.504, 5.555], [5.02, 5.716, 7.94], [7.34, 3.57, 1.144], [2.696, 6.548, 6.57], [5.589, 7.878, 5.181], [7.384, 3.176, 6.854], [6.379, 5.835, 3.15], [1.07, 9.551, 7.141], [1.686, 2.493, 0.902], [4.338, 4.026, 10.343], [0.065, 6.947, 7.49], [3.923, 10.213, 6.367], [8.675, 7.901, 4.723], [7.56, 5.814, 6.097]], "Mg": [[2.384, 8.521, 4.762], [5.508, 2.271, 4.391], [3.938, 3.193, 6.884], [2.683, 1.001, 9.074], [7.749, 5.614, 9.209]], "O": [[4.254, 0.673, 7.863], [8.363, 4.12, 10.225], [1.969, 9.461, 8.787], [10.003, 8.692, 8.081], [9.05, 2.739, 3.322], [0.271, 6.447, 1.663], [4.104, 5.353, 6.313], [2.363, 7.656, 2.05], [6.816, 10.284, 6.988], [6.527, 7.301, 6.575], [3.324, 2.52, 0.119], [0.045, 8.829, 0.358], [2.213, 2.588, 7.757], [7.804, 6.282, 4.291], [0.321, 0.653, 7.743], [1.413, 7.905, 6.612], [5.038, 6.688, 4.039], [7.322, 2.336, 8.474], [9.592, 6.355, 9.029], [2.218, 5.074, 2.78], [3.705, 7.064, 8.016], [8.666, 1.868, 6.31], [6.842, 4.937, 7.505], [8.858, 9.422, 5.666], [4.187, 1.923, 2.823], [3.922, 5.512, 0.847], [3.312, 3.185, 5.0], [1.29, 5.6, 7.272], [5.984, 0.524, 9.839], [0.656, 1.444, 10.226], [4.918, 9.654, 2.254], [7.158, 1.069, 4.029], [10.078, 3.312, 8.068], [6.918, 8.609, 4.198], [4.393, 0.745, 5.0], [8.992, 6.914, 6.42], [1.467, 2.341, 2.618], [2.167, 10.265, 5.911], [5.79, 2.459, 6.529], [7.546, 9.805, 1.668], [1.406, 4.193, 0.302], [7.314, 8.404, 9.398], [3.03, 0.172, 0.689], [6.237, 7.136, 1.819], [8.028, 1.939, 1.135], [7.614, 4.772, 2.36], [10.292, 4.78, 4.031], [10.281, 7.713, 3.904], [4.083, 8.196, 0.158], [5.551, 4.28, 3.695], [4.127, 8.561, 5.791], [7.957, 4.184, 5.494], [5.867, 6.031, 9.525], [9.782, 0.088, 2.902], [8.766, 0.234, 9.493], [2.269, 6.518, 4.771], [0.834, 2.189, 5.181], [4.016, 4.323, 8.637], [1.751, 6.743, 9.889], [5.689, 3.218, 0.702], [2.211, 9.808, 3.194]], "Zr": [[9.006, 2.313, 9.591], [2.65, 1.354, 4.2], [4.741, 1.19, 1.118], [3.724, 4.975, 4.196], [7.943, 8.657, 7.576], [0.478, 8.98, 2.371], [1.517, 4.166, 8.632]]}}, "run_times": ["melt and quench on the learned potential PET-MAD-S 1.6 (with VASP's single points, to correct its pressure), 6 runs (100 to 103 atoms): 2,466 to 7,815 s each on 4 vCPUs (AMD EPYC, Intel Xeon).", "r²SCAN+rVV10 relaxation in VASP, 6 runs (100 to 103 atoms): 227 to 429 s each on 16 vCPUs (AMD EPYC).", "r²SCAN response to a field in VASP, 4 runs (101 to 103 atoms): 1,350 to 1,938 s each on 16 vCPUs (AMD EPYC).", "r²SCAN+rVV10 force constants in VASP, 4 runs (101 to 103 atoms): 425 to 646 s each on 16 vCPUs (AMD EPYC, Intel Xeon).", "r²SCAN+rVV10 elastic constants in VASP, 6 runs (100 to 103 atoms): 569 to 1,591 s each on 16 vCPUs (AMD EPYC).", "HSE06 levels in VASP, 4 runs (101 to 103 atoms): 161 to 331 s each on 16 vCPUs (AMD EPYC, Intel Xeon).", "r²SCAN optical spectrum in VASP, 4 runs (101 to 103 atoms): 376 to 798 s each on 16 vCPUs (AMD EPYC, Intel Xeon)."]}